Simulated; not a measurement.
{"material": "amorphous SiO₂/largely crystalline HfO₂ with an oxide layer of Tm, at 10.9×10¹⁴ cations/cm²", "family": "thinner and thicker dipole layers between amorphous silica and largely crystalline hafnia", "design": {"dopant": "Tm", "codopant": null, "share": 50, "cations": 12}, "added_cations_1e14_per_cm2": {"Tm": 10.88}, "method": "Learned potentials made this structure. NEP89 quenched the two films, and PET-MAD relaxed them, and then, with every mass set to 25 u, melted the middle of the stack at 5000 K, held it at 3200 K for 4.5 ps, cooled it to 1400 K in 9 ps and then to 100 K, and relaxed it. r²SCAN in our DFT code at 500 eV (PAW, Γ point, dipole correction) then relaxed it for up to 12 steps, towards 0.12 eV/Å. Atoms tagged 0 stayed where the potentials put them, and those tagged 2 moved as one body. The undoped stacks' and crystalline oxides' values were calculated beforehand in our DFT code, with the same PAW files. A threshold shift is the vacuum step of a blank, which is the same stack with a layer of HfO₂, less this stack's. The learned potential is poor for open 4f shells, so it melted Lu in place of Tm, and only the DFT relaxation tells the two apart. There Tm is trivalent, with its 4f electrons held in the core, so their levels are left out of the gap. The blank's layer has as many cations as this one. What HSE06 adds to the blank is taken from a blank with eight. No cell was tested for whether bonds still join the silica to the hafnia.", "check_against_measurements": "At this dose the method failed its check. With La, Al and Y, mean shifts from the blank were 0.37 V off, where predicting no shift gives 0.29, though the three came out in the measured order. From the stack with no layer, which wasn't the check's zero, they were 0.20 V off. The measured values were interpolated or scaled from other doses, and the other elements and quantities are unchecked at this one. No measured shift was compared for Tm.", "limits": "There is no silicon channel, gate metal or fixed charge, and the layer was put at the interface by hand. The potentials have no explicit long-range electrostatics. PET-MAD's energies favour large dipoles more than r²SCAN's do, so it probably exaggerates differences between layers. The slab's free faces can set its gap. The melt's height is fixed by an assumed volume for each oxide, which the added thickness mostly repeats.", "note": "This is one small glass. Its step scatters from glass to glass by 0.6 to 1.2 V, depending on the layer, so only the mean of many is a prediction. A state's shares are as our DFT code divides it among the atoms, and another division would give other shares.", "caution": "Some of these results are doubtful; see the notes after them.", "zero_of_the_shifts": "The blank only adds HfO₂ to HfO₂, which should shift nothing, yet its vacuum step lies 0.41 ± 0.05 V from that of the stack with no layer, for an unknown cause. So the zero of these shifts is unsure by about that much, and those from the blank were mostly more negative than the measured ones. This layer's mean shift is negative from the blank and positive from the stack with no layer, so the calculation doesn't show which way it moves a threshold.", "threshold_shift_of_all_cells_V": {"mean": -0.392, "standard_error": 0.08, "cells": 128, "mean_from_the_stack_with_no_layer": 0.018}, "r2SCAN": {"vacuum_step_hafnia_less_silica_eV": -0.981, "slab_gap_eV": 4.001, "highest_filled_state_shares": {"Si": 0.0, "O": 0.95, "Hf": 0.05, "Tm": 0.0}, "lowest_empty_state_shares": {"Si": 0.0, "O": 0.46, "Hf": 0.53, "Tm": 0.0}, "threshold_shift_V": -1.164, "largest_force_left_eV_per_angstrom": 0.109, "dopants": {"Tm": {"effective_coordination_number": 5.13, "oxygen_bond_angstrom": 2.204, "share_of_its_oxygens_on_Si": 0.46, "share_of_its_oxygens_on_Hf": 0.54}}, "Si_O_Si_bridges": 39, "oxygens_on_one_Si": 18, "O_O_bonds": 0}, "structure_from_the_learned_potentials": {"cell_angstrom": [10.5, 10.5, 30.0], "elements": "Si O O Si O O Si O O O O O O O O O O O Si Si O Si O O O O Si Si O O Si O O Si Si O Si O Si Si O O O O Si Si O O O O O O O Si Si O O O Si Si Si O O Si O O O Si O O O Si O Hf Hf O Hf O O O Hf O O Hf O O O O O O Hf Hf Hf O O O O Hf O Hf Hf O O Hf Hf O O Hf O Hf Hf O Hf O Hf O Hf O O O O O Hf O O Hf O O O Hf O O O O O O O O O O O Hf O Hf O O O O O O Tm Tm Tm Tm O O O Tm Tm O Tm O Tm O O Tm Tm Tm O O O O Tm O", "tags": "110110010111001001101111011001000100010100000111100100100011011010001010111222122112212221121211222211121221122221121111221122121121211221221112111111111111111111111111111111", "positions_angstrom": [[4.966, 7.215, 10.398], [3.623, 6.914, 9.455], [6.627, 9.704, 5.207], [9.382, 2.909, 11.816], [5.134, 5.656, 10.84], [6.718, 4.893, 7.401], [4.509, 2.993, 8.114], [5.905, 2.856, 8.912], [7.6, 8.615, 7.499], [6.101, 0.912, 13.457], [3.962, 9.09, 14.229], [6.316, 7.797, 9.678], [5.556, 5.339, 5.064], [1.045, 4.351, 5.725], [3.876, 9.936, 9.728], [8.348, 3.036, 8.064], [1.243, 9.675, 5.338], [7.385, 4.606, 10.06], [0.228, 5.425, 12.386], [0.204, 8.68, 6.114], [4.748, 8.023, 11.822], [7.052, 0.701, 14.766], [0.699, 9.689, 12.548], [6.743, 10.385, 9.735], [4.457, 6.346, 7.183], [7.654, 2.118, 15.452], [3.843, 7.817, 13.204], [7.862, 9.688, 6.284], [9.864, 2.401, 6.027], [9.443, 4.522, 12.027], [4.021, 10.445, 8.224], [7.293, 3.114, 5.616], [2.915, 6.08, 5.091], [0.713, 2.184, 9.428], [3.371, 5.82, 8.246], [4.822, 3.277, 6.535], [7.117, 3.914, 8.645], [0.477, 0.51, 9.317], [1.555, 5.878, 5.98], [6.339, 4.669, 11.342], [3.652, 4.265, 8.664], [3.831, 10.454, 5.103], [1.917, 5.953, 7.561], [3.85, 1.557, 8.313], [6.113, 4.17, 6.062], [9.995, 5.472, 15.498], [4.324, 6.449, 14.0], [1.573, 4.838, 11.77], [7.977, 2.193, 11.796], [1.891, 1.73, 5.956], [5.171, 9.845, 7.242], [0.309, 5.297, 14.051], [8.015, 0.734, 6.772], [0.844, 2.901, 6.461], [0.94, 8.226, 11.9], [9.223, 9.119, 5.606], [2.683, 10.059, 7.388], [0.941, 3.118, 8.074], [10.469, 9.407, 9.22], [7.33, 9.02, 9.137], [2.395, 0.167, 5.901], [2.068, 2.194, 10.325], [10.408, 7.006, 12.078], [8.362, 2.306, 6.593], [1.026, 8.698, 10.297], [4.749, 7.971, 5.184], [0.517, 7.113, 5.723], [4.431, 6.442, 5.569], [8.954, 9.034, 9.648], [0.293, 8.938, 7.722], [10.034, 2.725, 10.331], [5.069, 9.499, 5.643], [10.059, 2.464, 18.893], [6.14, 1.888, 20.761], [9.14, 2.318, 16.976], [3.727, 9.104, 23.117], [4.844, 7.356, 23.406], [6.209, 0.353, 24.878], [9.741, 9.67, 19.214], [3.725, 5.609, 23.117], [4.842, 0.355, 23.403], [0.319, 6.586, 16.314], [10.052, 3.713, 21.252], [7.508, 9.098, 24.506], [3.727, 2.107, 23.115], [10.45, 0.358, 21.377], [8.977, 5.602, 23.117], [6.253, 2.099, 22.919], [8.652, 0.349, 24.928], [2.47, 4.836, 16.407], [1.728, 6.282, 17.718], [2.259, 9.103, 24.51], [9.047, 4.218, 19.564], [3.403, 3.857, 24.929], [7.915, 3.887, 17.804], [4.68, 4.126, 21.27], [8.652, 3.847, 24.927], [4.841, 3.858, 23.403], [8.656, 7.351, 24.934], [7.504, 2.098, 24.504], [3.837, 0.23, 19.325], [2.976, 8.974, 20.261], [1.843, 1.171, 14.542], [2.256, 2.105, 24.505], [4.235, 7.58, 19.396], [0.96, 3.855, 24.879], [8.978, 9.098, 23.117], [0.975, 9.235, 20.754], [3.131, 10.324, 17.4], [10.096, 7.35, 23.409], [10.092, 3.85, 23.404], [1.007, 9.094, 22.926], [7.507, 5.599, 24.506], [0.008, 5.453, 18.782], [7.762, 9.959, 18.914], [3.408, 7.357, 24.936], [0.656, 2.099, 20.64], [3.485, 7.367, 17.471], [10.423, 7.616, 21.186], [6.202, 7.606, 16.038], [6.255, 9.097, 22.922], [6.215, 7.351, 24.88], [2.783, 4.977, 21.211], [4.896, 7.0, 21.254], [6.21, 3.853, 24.878], [2.256, 5.606, 24.509], [4.369, 2.677, 15.736], [1.003, 2.099, 22.921], [7.365, 0.424, 20.566], [4.006, 4.611, 15.244], [6.254, 5.6, 22.921], [7.824, 8.03, 18.295], [1.004, 5.599, 22.924], [5.572, 6.009, 18.965], [2.228, 3.285, 20.586], [3.402, 0.356, 24.928], [8.976, 2.098, 23.114], [4.61, 0.629, 21.218], [0.965, 7.35, 24.884], [0.961, 0.355, 24.879], [8.312, 10.267, 14.453], [6.289, 5.48, 20.778], [7.203, 3.627, 20.512], [10.092, 0.349, 23.404], [2.691, 6.089, 19.646], [6.936, 5.26, 12.67], [5.446, 3.31, 11.5], [5.169, 1.791, 18.916], [10.176, 3.882, 15.994], [5.276, 9.277, 18.765], [1.221, 3.162, 14.531], [10.316, 0.37, 14.085], [9.614, 7.379, 19.24], [2.415, 0.189, 10.993], [3.781, 1.276, 12.125], [8.454, 5.912, 15.484], [7.753, 1.039, 17.783], [1.026, 10.179, 17.717], [3.276, 3.527, 11.585], [8.116, 5.98, 20.05], [7.035, 6.203, 17.39], [10.356, 0.847, 16.324], [6.043, 2.459, 16.997], [1.044, 8.133, 18.478], [5.825, 0.323, 15.86], [6.179, 1.251, 11.351], [6.641, 6.292, 14.415], [3.983, 1.034, 14.285], [10.324, 2.286, 13.055], [1.741, 0.615, 19.537], [5.881, 4.888, 15.911], [2.353, 7.727, 12.52], [4.666, 8.967, 16.395], [3.125, 3.662, 13.69]]}, "structure_after_r2SCAN": {"cell_angstrom": [10.5, 10.5, 30.0], "elements": "Si O O Si O O Si O O O O O O O O O O O Si Si O Si O O O O Si Si O O Si O O Si Si O Si O Si Si O O O O Si Si O O O O O O O Si Si O O O Si Si Si O O Si O O O Si O O O Si O Hf Hf O Hf O O O Hf O O Hf O O O O O O Hf Hf Hf O O O O Hf O Hf Hf O O Hf Hf O O Hf O Hf Hf O Hf O Hf O Hf O O O O O Hf O O Hf O O O Hf O O O O O O O O O O O Hf O Hf O O O O O O Tm Tm Tm Tm O O O Tm Tm O Tm O Tm O O Tm Tm Tm O O O O Tm O", "tags": "110110010111001001101111011001000100010100000111100100100011011010001010111222122112212221121211222211121221122221121111221122121121211221221112111111111111111111111111111111", "positions_angstrom": [[4.998, 7.223, 10.34], [3.632, 6.925, 9.439], [6.627, 9.704, 5.207], [9.417, 2.947, 11.77], [5.152, 5.665, 10.804], [6.718, 4.893, 7.401], [4.509, 2.993, 8.114], [5.9, 2.862, 8.925], [7.6, 8.615, 7.499], [6.245, 0.775, 13.298], [4.037, 9.128, 14.101], [6.36, 7.78, 9.641], [5.556, 5.339, 5.064], [1.045, 4.351, 5.725], [3.89, 9.919, 9.716], [8.348, 3.036, 8.064], [1.243, 9.675, 5.338], [7.421, 4.651, 10.017], [0.325, 5.422, 12.233], [0.204, 8.68, 6.114], [4.825, 8.058, 11.747], [7.188, 0.665, 14.617], [0.745, 9.675, 12.413], [6.781, 10.389, 9.651], [4.457, 6.346, 7.183], [7.786, 2.121, 15.209], [3.911, 7.844, 13.101], [7.862, 9.688, 6.284], [9.864, 2.401, 6.027], [9.503, 4.562, 11.924], [4.021, 10.445, 8.224], [7.293, 3.114, 5.616], [2.915, 6.08, 5.091], [0.73, 2.165, 9.416], [3.371, 5.82, 8.246], [4.822, 3.277, 6.535], [7.117, 3.914, 8.645], [0.473, 0.504, 9.299], [1.555, 5.878, 5.98], [6.387, 4.704, 11.298], [3.652, 4.265, 8.664], [3.831, 10.454, 5.103], [1.917, 5.953, 7.561], [3.85, 1.557, 8.313], [6.113, 4.17, 6.062], [10.159, 5.517, 15.313], [4.414, 6.5, 13.9], [1.634, 4.92, 11.492], [8.014, 2.233, 11.76], [1.891, 1.73, 5.956], [5.171, 9.845, 7.242], [0.485, 5.259, 13.887], [8.015, 0.734, 6.772], [0.844, 2.901, 6.461], [1.0, 8.207, 11.793], [9.223, 9.119, 5.606], [2.683, 10.059, 7.388], [0.941, 3.118, 8.074], [10.488, 9.407, 9.212], [7.37, 9.006, 9.121], [2.395, 0.167, 5.901], [2.076, 2.182, 10.318], [10.459, 7.008, 12.001], [8.362, 2.306, 6.593], [1.082, 8.656, 10.204], [4.749, 7.971, 5.184], [0.517, 7.113, 5.723], [4.431, 6.442, 5.569], [8.98, 9.016, 9.654], [0.293, 8.938, 7.722], [10.039, 2.719, 10.283], [5.069, 9.499, 5.643], [10.214, 2.448, 18.643], [6.323, 1.883, 20.503], [9.259, 2.362, 16.745], [3.94, 9.067, 22.853], [5.057, 7.319, 23.142], [6.422, 0.316, 24.614], [9.906, 9.709, 18.891], [3.938, 5.572, 22.854], [5.055, 0.318, 23.139], [0.497, 6.648, 16.104], [10.244, 3.689, 21.0], [7.72, 9.061, 24.243], [3.94, 2.07, 22.852], [10.639, 0.323, 21.111], [9.19, 5.565, 22.854], [6.466, 2.062, 22.656], [8.865, 0.312, 24.664], [2.582, 4.791, 16.236], [1.886, 6.28, 17.516], [2.472, 9.066, 24.246], [9.229, 4.201, 19.33], [3.616, 3.82, 24.666], [8.039, 3.88, 17.586], [4.872, 4.081, 21.007], [8.864, 3.81, 24.663], [5.054, 3.82, 23.14], [8.869, 7.314, 24.67], [7.717, 2.061, 24.24], [4.017, 0.216, 19.097], [3.177, 8.956, 20.054], [1.994, 1.12, 14.166], [2.469, 2.068, 24.242], [4.398, 7.55, 19.181], [1.173, 3.818, 24.616], [9.191, 9.061, 22.853], [1.18, 9.203, 20.488], [3.283, 10.36, 17.162], [10.309, 7.313, 23.145], [10.305, 3.813, 23.14], [1.22, 9.056, 22.662], [7.72, 5.562, 24.243], [0.177, 5.449, 18.544], [7.936, 9.978, 18.65], [3.621, 7.32, 24.672], [0.824, 2.067, 20.374], [3.635, 7.348, 17.255], [10.578, 7.61, 20.927], [6.353, 7.625, 15.936], [6.468, 9.06, 22.658], [6.428, 7.314, 24.616], [2.958, 4.922, 20.973], [5.102, 6.983, 21.016], [6.423, 3.816, 24.614], [2.469, 5.568, 24.246], [4.453, 2.694, 15.514], [1.216, 2.062, 22.658], [7.556, 0.434, 20.309], [4.119, 4.645, 15.054], [6.467, 5.563, 22.658], [7.953, 8.049, 18.096], [1.217, 5.562, 22.66], [5.677, 5.936, 18.743], [2.4, 3.26, 20.295], [3.615, 0.319, 24.664], [9.189, 2.061, 22.85], [4.813, 0.602, 20.969], [1.178, 7.313, 24.621], [1.174, 0.318, 24.615], [8.435, 10.186, 14.407], [6.461, 5.437, 20.525], [7.416, 3.605, 20.302], [10.305, 0.312, 23.14], [2.842, 6.075, 19.448], [7.046, 5.313, 12.577], [5.52, 3.358, 11.503], [5.327, 1.795, 18.68], [10.3, 3.954, 15.864], [5.402, 9.255, 18.522], [1.378, 3.114, 14.518], [10.391, 0.401, 13.899], [9.775, 7.392, 18.977], [2.482, 0.209, 11.044], [3.966, 1.314, 11.973], [8.619, 5.966, 15.312], [7.91, 1.058, 17.529], [1.181, 10.221, 17.464], [3.342, 3.605, 11.428], [8.238, 5.96, 19.686], [7.2, 6.158, 17.246], [10.61, 1.03, 16.047], [6.166, 2.504, 16.758], [1.244, 8.157, 18.31], [5.949, 0.361, 15.718], [6.213, 1.283, 11.236], [6.784, 6.391, 14.281], [4.136, 0.997, 14.123], [10.388, 2.349, 12.986], [1.927, 0.589, 19.305], [6.005, 4.904, 15.731], [2.42, 7.748, 12.435], [4.811, 8.964, 16.241], [3.15, 3.782, 13.52]]}, "notes_on_the_results": {"known_limit": "Where our DFT code holds a lanthanide's 4f shell in the core, it uses pslibrary's PAW files with an added f projector. That projector was set by agreement with VASP, so a repeat in VASP isn't wholly independent. "}, "run_times": ["melt and quench of 2 cells with the learned potential PET-MAD, 64 runs (174 atoms): 3,238 to 5,021 s each on 4 vCPUs (AMD EPYC).", "r²SCAN relaxation in our DFT code, 128 runs (174 atoms): 156 to 1,093 s each on 16 vCPUs (AMD EPYC, Intel Xeon).", "HSE06 single point in our DFT code, 4 runs (174 atoms): 609 to 1,750 s each on 16 vCPUs (AMD EPYC, Intel Xeon)."]}